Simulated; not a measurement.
{"series": "The ions of TiClX, in the gas", "what_changes": "the ligand X", "about": "These values are gathered from the members' own records, and the series may have further members that aren't given here. A pair of members is compared in the methods that have both. The methods disagree on it if two put it in opposite orders, each by more than any stated margin, and it's otherwise too close to tell if one is within that margin. Signs are counted likewise. A percentage is null where the mean size is within the margin. Agreement between methods doesn't show that they're right.", "quantities": [{"quantity": "the vertical ionisation energy, in eV", "methods_and_checks": ["Single points in PySCF, in a triple-zeta basis with diffuse functions (quadruple zeta for CCSD(T)), on ωB97X-D3(BJ) structures, with a shared spin–orbit shift and, unless the value is vertical, zero-point energy. A member may never have been made. The check that follows covers only the members that are marked as within it. On 24 measured vertical ionisation energies of transition metals' compounds (d⁰ and d¹⁰ halides and oxides, metallocenes and two carbonyls), ωB97M-V is off by a mean of 0.22 eV (2.3%), which passes the limit of 5% that was set beforehand, as do its trends."], "members": [{"member": "TiCpCl (X = Cp)", "ωB97M-V": 6.89, "PBE0-D3(BJ)": 6.84, "r²SCAN-D4": 6.81, "B2GP-PLYP-D3(BJ)": 6.8, "CCSD(T)": 6.89}, {"member": "TiHCl (X = H)", "ωB97M-V": 8.1, "PBE0-D3(BJ)": 8.08, "r²SCAN-D4": 8.02, "B2GP-PLYP-D3(BJ)": 8.11, "CCSD(T)": 8.09}, {"member": "TiMeCl (X = Me)", "ωB97M-V": 7.6, "PBE0-D3(BJ)": 7.58, "r²SCAN-D4": 7.53, "B2GP-PLYP-D3(BJ)": 7.63, "CCSD(T)": 7.64}, {"member": "TiEtCl (X = Et)", "note": "TiEtCl has 1 further Ti–H contact at a bonding distance (2.10 Å). The lowest state of TiEtCl⁺ at the neutral's structure differs from the neutral's by more than one electron's orbital, so a spectrum's first strong band may be another's.", "ωB97M-V": 7.08, "PBE0-D3(BJ)": 7.08, "r²SCAN-D4": 7.06, "B2GP-PLYP-D3(BJ)": 7.1, "CCSD(T)": 7.09}, {"member": "TiFCl (X = F)", "note": "It's within the check.", "ωB97M-V": 8.2, "PBE0-D3(BJ)": 8.21, "r²SCAN-D4": 8.12, "B2GP-PLYP-D3(BJ)": 8.19, "CCSD(T)": 8.2}, {"member": "TiClBr (X = Br)", "note": "It's within the check.", "ωB97M-V": 8.44, "PBE0-D3(BJ)": 8.34, "r²SCAN-D4": 8.21, "B2GP-PLYP-D3(BJ)": 8.35, "CCSD(T)": 8.4}, {"member": "TiClI (X = I)", "note": "It's within the check.", "ωB97M-V": 8.36, "PBE0-D3(BJ)": 8.2, "r²SCAN-D4": 8.05, "B2GP-PLYP-D3(BJ)": 8.18, "CCSD(T)": 8.23}, {"member": "TiCl(NH2) (X = NH2, amido)", "ωB97M-V": 7.39, "PBE0-D3(BJ)": 7.38, "r²SCAN-D4": 7.33, "B2GP-PLYP-D3(BJ)": 7.36, "CCSD(T)": 7.39}, {"member": "TiCl(NMe2) (X = NMe2, dimethylamido)", "ωB97M-V": 6.86, "PBE0-D3(BJ)": 6.84, "r²SCAN-D4": 6.82, "B2GP-PLYP-D3(BJ)": 6.81, "CCSD(T)": 6.83}, {"member": "TiCl(OH) (X = OH, hydroxo)", "ωB97M-V": 7.67, "PBE0-D3(BJ)": 7.69, "r²SCAN-D4": 7.64, "B2GP-PLYP-D3(BJ)": 7.68, "CCSD(T)": 7.71}, {"member": "TiCl(OMe) (X = OMe, methoxo)", "ωB97M-V": 7.4, "PBE0-D3(BJ)": 7.4, "r²SCAN-D4": 7.34, "B2GP-PLYP-D3(BJ)": 7.36, "CCSD(T)": 7.41}, {"member": "TiCl(OEt) (X = OEt, ethoxo)", "ωB97M-V": 7.34, "PBE0-D3(BJ)": 7.32, "r²SCAN-D4": 7.27, "B2GP-PLYP-D3(BJ)": 7.29, "CCSD(T)": 7.35}], "agreement": {"margin": 0.05, "all methods": {"on_each_member's_sign": {"agree": 12, "disagree": 0}, "on_each_pair's_order": {"agree": 60, "disagree": 1, "too_close_to_tell": 5}}, "PBE0-D3(BJ) against ωB97M-V": {"on_each_member's_sign": {"agree": 12, "disagree": 0}, "on_each_pair's_order": {"agree": 62, "disagree": 0, "too_close_to_tell": 4}, "mean_difference": -0.0308, "mean_absolute_difference_as_percent_of_the_mean_size": 0.5, "mean_absolute_difference_in_changes_between_members_as_percent_of_their_mean_size": 8.0}, "r²SCAN-D4 against ωB97M-V": {"on_each_member's_sign": {"agree": 12, "disagree": 0}, "on_each_pair's_order": {"agree": 61, "disagree": 1, "too_close_to_tell": 4}, "mean_difference": -0.0942, "mean_absolute_difference_as_percent_of_the_mean_size": 1.2, "mean_absolute_difference_in_changes_between_members_as_percent_of_their_mean_size": 12.5}, "B2GP-PLYP-D3(BJ) against ωB97M-V": {"on_each_member's_sign": {"agree": 12, "disagree": 0}, "on_each_pair's_order": {"agree": 61, "disagree": 0, "too_close_to_tell": 5}, "mean_difference": -0.0392, "mean_absolute_difference_as_percent_of_the_mean_size": 0.7, "mean_absolute_difference_in_changes_between_members_as_percent_of_their_mean_size": 10.2}, "CCSD(T) against ωB97M-V": {"on_each_member's_sign": {"agree": 12, "disagree": 0}, "on_each_pair's_order": {"agree": 62, "disagree": 0, "too_close_to_tell": 4}, "mean_difference": -0.00833, "mean_absolute_difference_as_percent_of_the_mean_size": 0.4, "mean_absolute_difference_in_changes_between_members_as_percent_of_their_mean_size": 6.9}}}, {"quantity": "the adiabatic ionisation energy, in eV", "methods_and_checks": ["Single points in PySCF, in a triple-zeta basis with diffuse functions (quadruple zeta for CCSD(T)), on ωB97X-D3(BJ) structures, with a shared spin–orbit shift and, unless the value is vertical, zero-point energy. A member may never have been made. Each ion has the lowest form that any start reached. Other isomers weren't searched for, and may lie lower. The check that follows covers only the members that are marked as within it. On 23 measured adiabatic ionisation energies of transition metals' compounds (small oxides, carbonyls, Cp compounds and three monofluorides), ωB97M-V is off by a mean of 0.22 eV (2.9%), which passes the limit of 5% that was set beforehand, as do its trends."], "members": [{"member": "TiCpCl (X = Cp)", "ωB97M-V": 6.8, "PBE0-D3(BJ)": 6.74, "r²SCAN-D4": 6.73, "B2GP-PLYP-D3(BJ)": 6.72, "CCSD(T)": 6.77}, {"member": "TiHCl (X = H)", "ωB97M-V": 7.81, "PBE0-D3(BJ)": 7.79, "r²SCAN-D4": 7.73, "B2GP-PLYP-D3(BJ)": 7.82, "CCSD(T)": 7.78}, {"member": "TiMeCl (X = Me)", "ωB97M-V": 7.36, "PBE0-D3(BJ)": 7.32, "r²SCAN-D4": 7.26, "B2GP-PLYP-D3(BJ)": 7.36, "CCSD(T)": 7.35}, {"member": "TiEtCl (X = Et)", "note": "TiEtCl has 1 further Ti–H contact at a bonding distance (2.10 Å).", "ωB97M-V": 6.8, "PBE0-D3(BJ)": 6.78, "r²SCAN-D4": 6.77, "B2GP-PLYP-D3(BJ)": 6.8, "CCSD(T)": 6.79}, {"member": "TiFCl (X = F)", "note": "In PBE0-D3(BJ) and r²SCAN-D4, TiFCl⁺ slid away from the electronic state that it started in.", "ωB97M-V": 7.97, "PBE0-D3(BJ)": 7.95, "r²SCAN-D4": 7.88, "B2GP-PLYP-D3(BJ)": 7.98, "CCSD(T)": 7.97}, {"member": "TiClBr (X = Br)", "ωB97M-V": 8.12, "PBE0-D3(BJ)": 8.01, "r²SCAN-D4": 7.86, "B2GP-PLYP-D3(BJ)": 8.03, "CCSD(T)": 8.04}, {"member": "TiClI (X = I)", "ωB97M-V": 8.08, "PBE0-D3(BJ)": 7.92, "r²SCAN-D4": 7.76, "B2GP-PLYP-D3(BJ)": 7.91, "CCSD(T)": 7.93}, {"member": "TiCl(NH2) (X = NH2, amido)", "ωB97M-V": 7.18, "PBE0-D3(BJ)": 7.15, "r²SCAN-D4": 7.11, "B2GP-PLYP-D3(BJ)": 7.15, "CCSD(T)": 7.17}, {"member": "TiCl(NMe2) (X = NMe2, dimethylamido)", "ωB97M-V": 6.69, "PBE0-D3(BJ)": 6.68, "r²SCAN-D4": 6.66, "B2GP-PLYP-D3(BJ)": 6.6, "CCSD(T)": 6.66}, {"member": "TiCl(OH) (X = OH, hydroxo)", "ωB97M-V": 7.42, "PBE0-D3(BJ)": 7.41, "r²SCAN-D4": 7.35, "B2GP-PLYP-D3(BJ)": 7.44, "CCSD(T)": 7.47}, {"member": "TiCl(OMe) (X = OMe, methoxo)", "ωB97M-V": 7.15, "PBE0-D3(BJ)": 7.13, "r²SCAN-D4": 7.06, "B2GP-PLYP-D3(BJ)": 7.12, "CCSD(T)": 7.17}, {"member": "TiCl(OEt) (X = OEt, ethoxo)", "ωB97M-V": 7.05, "PBE0-D3(BJ)": 7.03, "r²SCAN-D4": 6.95, "B2GP-PLYP-D3(BJ)": 7.02, "CCSD(T)": 7.08}], "agreement": {"margin": 0.05, "all methods": {"on_each_member's_sign": {"agree": 12, "disagree": 0}, "on_each_pair's_order": {"agree": 60, "disagree": 1, "too_close_to_tell": 5}}, "PBE0-D3(BJ) against ωB97M-V": {"on_each_member's_sign": {"agree": 12, "disagree": 0}, "on_each_pair's_order": {"agree": 62, "disagree": 0, "too_close_to_tell": 4}, "mean_difference": -0.0433, "mean_absolute_difference_as_percent_of_the_mean_size": 0.6, "mean_absolute_difference_in_changes_between_members_as_percent_of_their_mean_size": 7.4}, "r²SCAN-D4 against ωB97M-V": {"on_each_member's_sign": {"agree": 12, "disagree": 0}, "on_each_pair's_order": {"agree": 60, "disagree": 1, "too_close_to_tell": 5}, "mean_difference": -0.109, "mean_absolute_difference_as_percent_of_the_mean_size": 1.5, "mean_absolute_difference_in_changes_between_members_as_percent_of_their_mean_size": 14.1}, "B2GP-PLYP-D3(BJ) against ωB97M-V": {"on_each_member's_sign": {"agree": 12, "disagree": 0}, "on_each_pair's_order": {"agree": 61, "disagree": 1, "too_close_to_tell": 4}, "mean_difference": -0.04, "mean_absolute_difference_as_percent_of_the_mean_size": 0.6, "mean_absolute_difference_in_changes_between_members_as_percent_of_their_mean_size": 10.4}, "CCSD(T) against ωB97M-V": {"on_each_member's_sign": {"agree": 12, "disagree": 0}, "on_each_pair's_order": {"agree": 62, "disagree": 0, "too_close_to_tell": 4}, "mean_difference": -0.0208, "mean_absolute_difference_as_percent_of_the_mean_size": 0.5, "mean_absolute_difference_in_changes_between_members_as_percent_of_their_mean_size": 9.3}}}, {"quantity": "the adiabatic electron affinity, in eV", "methods_and_checks": ["Single points in PySCF, in a triple-zeta basis with diffuse functions (quadruple zeta for CCSD(T)), on ωB97X-D3(BJ) structures, with a shared spin–orbit shift and, unless the value is vertical, zero-point energy. A member may never have been made. Each ion has the lowest form that any start reached. Other isomers weren't searched for, and may lie lower. The check that follows covers only the members that are marked as within it. On 36 measured adiabatic electron affinities of transition metals' compounds (mostly oxides and carbonyls, with only two halides), ωB97M-V is off by a mean of 0.20 eV (9.8%), which passes the limit of 12% that was set beforehand, as do its trends."], "members": [{"member": "TiCpCl (X = Cp)", "note": "The doublet of TiCpCl⁻ lies too close to its quartet to be sure of its spin.", "ωB97M-V": 0.47, "PBE0-D3(BJ)": 0.63, "r²SCAN-D4": 0.73, "B2GP-PLYP-D3(BJ)": 0.53, "CCSD(T)": 0.55}, {"member": "TiHCl (X = H)", "note": "The methods disagree on the spin of TiHCl⁻: the doublet is lower in ωB97M-V, by up to 0.10 eV. The relaxed TiHCl⁻ is taken as the quartet in every method.", "PBE0-D3(BJ)": 1.01, "r²SCAN-D4": 1.09, "B2GP-PLYP-D3(BJ)": 0.83}, {"member": "TiMeCl (X = Me)", "note": "The methods disagree on the spin of TiMeCl⁻: the quartet is lower in PBE0-D3(BJ) and r²SCAN-D4, by up to 0.11 eV. The relaxed TiMeCl⁻ is taken as the doublet in every method. In the reference determinant of CCSD(T), TiMeCl⁻ is a mixture of spins (⟨S²⟩ is 1.09, against 0.75 for a pure doublet), which makes CCSD(T) and B2GP-PLYP-D3(BJ) less sure.", "ωB97M-V": 0.97, "PBE0-D3(BJ)": 0.78, "r²SCAN-D4": 0.77, "B2GP-PLYP-D3(BJ)": 0.75, "CCSD(T)": 1.01}, {"member": "TiEtCl (X = Et)", "note": "TiEtCl has 1 further Ti–H contact at a bonding distance (2.10 Å). TiEtCl⁻ has 1 stretched or broken Ti–H bond (3.25 Å). So this value isn't comparable with an intact ion's. The doublet of TiEtCl⁻ lies too close to its quartet to be sure of its spin.", "ωB97M-V": 0.67, "PBE0-D3(BJ)": 0.72, "r²SCAN-D4": 0.72, "B2GP-PLYP-D3(BJ)": 0.6, "CCSD(T)": 0.66}, {"member": "TiFCl (X = F)", "note": "The methods disagree on the spin of TiFCl⁻: the quartet is lower in PBE0-D3(BJ) and r²SCAN-D4, by up to 0.04 eV. The relaxed TiFCl⁻ is taken as the doublet in every method. In the reference determinant of B2GP-PLYP-D3(BJ), TiFCl⁻ is a mixture of spins (⟨S²⟩ is 0.93, against 0.75 for a pure doublet), which makes B2GP-PLYP-D3(BJ) less sure.", "PBE0-D3(BJ)": 1.01, "r²SCAN-D4": 1.01, "B2GP-PLYP-D3(BJ)": 1.08}, {"member": "TiClBr (X = Br)", "note": "The methods disagree on the spin of TiClBr⁻: in CCSD(T) the doublet, at the neutral's structure, is 0.15 eV below the relaxed quartet that is given, in electronic energy. The methods disagree on the spin of TiClBr⁻: the doublet is lower in ωB97M-V, by up to 0.13 eV. The relaxed TiClBr⁻ is taken as the quartet in every method. In ωB97M-V the relaxed TiClBr⁻ is 0.10 eV higher than at the neutral's structure, so it isn't that method's lowest form. Its own record has more doubts.", "ωB97M-V": 1.32, "PBE0-D3(BJ)": 1.42, "r²SCAN-D4": 1.45, "B2GP-PLYP-D3(BJ)": 1.27}, {"member": "TiClI (X = I)", "note": "The methods disagree on the spin of TiClI⁻: the doublet is lower in ωB97M-V, by up to 0.04 eV. The relaxed TiClI⁻ is taken as the quartet in every method.", "ωB97M-V": 1.46, "PBE0-D3(BJ)": 1.53, "r²SCAN-D4": 1.58, "B2GP-PLYP-D3(BJ)": 1.38, "CCSD(T)": 1.34}, {"member": "TiCl(NH2) (X = NH2, amido)", "note": "In the reference determinant of CCSD(T), TiCl(NH2)⁻ is a mixture of spins (⟨S²⟩ is 1.03, against 0.75 for a pure doublet), which makes CCSD(T) and B2GP-PLYP-D3(BJ) less sure.", "ωB97M-V": 0.88, "PBE0-D3(BJ)": 0.67, "r²SCAN-D4": 0.66, "B2GP-PLYP-D3(BJ)": 0.67, "CCSD(T)": 0.93}, {"member": "TiCl(NMe2) (X = NMe2, dimethylamido)", "note": "The methods disagree on the spin of TiCl(NMe2)⁻: the quartet is lower in r²SCAN-D4, by up to 0.03 eV. The relaxed TiCl(NMe2)⁻ is taken as the doublet in every method. In the reference determinant of CCSD(T), TiCl(NMe2)⁻ is a mixture of spins (⟨S²⟩ is 1.13, against 0.75 for a pure doublet), which makes CCSD(T) and B2GP-PLYP-D3(BJ) less sure.", "ωB97M-V": 0.79, "PBE0-D3(BJ)": 0.57, "r²SCAN-D4": 0.53, "B2GP-PLYP-D3(BJ)": 0.54, "CCSD(T)": 0.8}, {"member": "TiCl(OH) (X = OH, hydroxo)", "note": "In the reference determinant of B2GP-PLYP-D3(BJ), TiCl(OH)⁻ is a mixture of spins (⟨S²⟩ is 1.08, against 0.75 for a pure doublet), which makes B2GP-PLYP-D3(BJ) less sure.", "ωB97M-V": 0.92, "PBE0-D3(BJ)": 0.67, "r²SCAN-D4": 0.69, "B2GP-PLYP-D3(BJ)": 0.7, "CCSD(T)": 0.9}, {"member": "TiCl(OMe) (X = OMe, methoxo)", "note": "In the reference determinant of B2GP-PLYP-D3(BJ), TiCl(OMe)⁻ is a mixture of spins (⟨S²⟩ is 0.99, against 0.75 for a pure doublet), which makes B2GP-PLYP-D3(BJ) less sure.", "ωB97M-V": 0.95, "PBE0-D3(BJ)": 0.7, "r²SCAN-D4": 0.69, "B2GP-PLYP-D3(BJ)": 0.75, "CCSD(T)": 0.92}, {"member": "TiCl(OEt) (X = OEt, ethoxo)", "note": "In the reference determinant of B2GP-PLYP-D3(BJ), TiCl(OEt)⁻ is a mixture of spins (⟨S²⟩ is 0.98, against 0.75 for a pure doublet), which makes B2GP-PLYP-D3(BJ) less sure.", "ωB97M-V": 0.96, "PBE0-D3(BJ)": 0.71, "r²SCAN-D4": 0.7, "B2GP-PLYP-D3(BJ)": 0.75, "CCSD(T)": 0.93}]}, {"quantity": "the peak of the total cross section for ionisation by electrons, in Å²", "methods_and_checks": ["The binary-encounter-Bethe (BEB) model, on PySCF's Hartree–Fock orbitals with its threshold moved to DFT's ionisation energy, or on G₀W₀'s levels from ωB97X-D3(BJ). Both have core potentials beyond Ne. On 1 measured peak cross section of a transition metal's compound, BEB on Hartree–Fock's levels is off by 0.30 Å² (2.0%), but that is too few to judge."], "members": [{"member": "TiCpCl (X = Cp)", "BEB on Hartree–Fock's levels": 17.3, "BEB on G₀W₀'s levels": 19.4}, {"member": "TiHCl (X = H)", "BEB on Hartree–Fock's levels": 7.63, "BEB on G₀W₀'s levels": 8.48}, {"member": "TiMeCl (X = Me)", "BEB on Hartree–Fock's levels": 10.3, "BEB on G₀W₀'s levels": 11.5}, {"member": "TiEtCl (X = Et)", "note": "TiEtCl has 1 further Ti–H contact at a bonding distance (2.10 Å).", "BEB on Hartree–Fock's levels": 13.0, "BEB on G₀W₀'s levels": 14.3}, {"member": "TiFCl (X = F)", "BEB on Hartree–Fock's levels": 7.45, "BEB on G₀W₀'s levels": 8.55}, {"member": "TiClBr (X = Br)", "BEB on Hartree–Fock's levels": 10.7, "BEB on G₀W₀'s levels": 11.8}, {"member": "TiClI (X = I)", "BEB on Hartree–Fock's levels": 11.9, "BEB on G₀W₀'s levels": 13.0}, {"member": "TiCl(NH2) (X = NH2, amido)", "BEB on Hartree–Fock's levels": 9.65, "BEB on G₀W₀'s levels": 10.9}, {"member": "TiCl(NMe2) (X = NMe2, dimethylamido)", "BEB on Hartree–Fock's levels": 14.6, "BEB on G₀W₀'s levels": 16.6}, {"member": "TiCl(OH) (X = OH, hydroxo)", "BEB on Hartree–Fock's levels": 8.63, "BEB on G₀W₀'s levels": 9.81}, {"member": "TiCl(OMe) (X = OMe, methoxo)", "BEB on Hartree–Fock's levels": 11.1, "BEB on G₀W₀'s levels": 12.5}, {"member": "TiCl(OEt) (X = OEt, ethoxo)", "BEB on Hartree–Fock's levels": 13.5, "BEB on G₀W₀'s levels": 15.3}], "agreement": {"BEB on G₀W₀'s levels against BEB on Hartree–Fock's levels": {"on_each_member's_sign": {"agree": 12, "disagree": 0}, "on_each_pair's_order": {"agree": 65, "disagree": 1}, "mean_difference": 1.37, "mean_absolute_difference_as_percent_of_the_mean_size": 12.1, "mean_absolute_difference_in_changes_between_members_as_percent_of_their_mean_size": 12.6}}}, {"quantity": "the mean static electronic polarisability, in Å³", "methods_and_checks": ["ωB97M-V without its VV10 term, in PySCF, with all electrons in x2c-TZVPPall and diffuse functions. The polarisability is the electronic part alone, from the dipole in small static fields. The check that follows covers only the members that are marked as within it. On 16 measured polarisabilities (of hydrides, halides, three metallocenes and OsO4), ωB97M-V is off by a mean of 0.31 Å³ (3.6%), which passes the limit of 6% that was set beforehand, as do its trends."], "members": [{"member": "TiCpCl (X = Cp)", "ωB97M-V": 14.6}, {"member": "TiHCl (X = H)", "ωB97M-V": 9.46}, {"member": "TiMeCl (X = Me)", "ωB97M-V": 11.3}, {"member": "TiEtCl (X = Et)", "note": "TiEtCl has 1 further Ti–H contact at a bonding distance (2.10 Å).", "ωB97M-V": 12.5}, {"member": "TiFCl (X = F)", "ωB97M-V": 8.91}, {"member": "TiClBr (X = Br)", "ωB97M-V": 10.8}, {"member": "TiClI (X = I)", "ωB97M-V": 12.8}, {"member": "TiCl(NH2) (X = NH2, amido)", "ωB97M-V": 11.0}, {"member": "TiCl(NMe2) (X = NMe2, dimethylamido)", "ωB97M-V": 14.4}, {"member": "TiCl(OH) (X = OH, hydroxo)", "ωB97M-V": 8.94}, {"member": "TiCl(OMe) (X = OMe, methoxo)", "ωB97M-V": 11.2}, {"member": "TiCl(OEt) (X = OEt, ethoxo)", "ωB97M-V": 13.0}]}]}